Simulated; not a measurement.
{"formula": "Tl2VTe3O12", "space_group": "R-3m", "property": "refractive index and optical absorption", "method": {"name": "r²SCAN by independent particles, moved to HSE06's gap, without excitons, local fields, phonons or spin–orbit coupling", "program": "dft", "known_error": "We have no test on magnets, and in our tests on 54 other crystals with direct gaps over 1.2 eV, it missed the refractive index measured below the gap by 3% on average."}, "notes": ["The onsets share the error of HSE06's gap. In our tests on seven magnetic oxides of Ti or V, HSE06's gap was 0.9 to 2.2 eV wider than the measured one.", "The remaining notes are on the crystal's structure and ground state.", "r²SCAN can choose the wrong magnetic order, or give one to a crystal that really has none."], "caution": "Some of these results are doubtful; see the notes after them.", "values": {"refractive_index_at_long_wavelengths": 2.07, "electronic_permittivity": 4.29, "refractive_index_at_589_nm": 2.16, "refractive_index_at_589_nm_by_polarisation": {"across c": 2.09, "along c": 2.28}, "birefringence_at_long_wavelengths": 0.133, "birefringence_at_589_nm": 0.191, "abbe_number": null, "onset_of_direct_absorption_at_1_per_μm_eV": 2.67, "onset_above_band_gap_eV": 0.15, "onset_of_direct_absorption_at_10_per_μm_eV": 3.24, "direct_absorption_at_589_nm_per_μm": 0, "efficiency_of_an_ideal_solar_cell_0.5_μm_thick_by_direct_absorption_percent": 7.5}, "structure": {"cell": {"a": 7.181, "c": 17.149}, "sites": [["Tl", "6c", 0, 0, 0.3648], ["V", "3a", 0, 0, 0], ["Te", "9d", 0.5, 0, 0.5], ["O", "18h", 0.1288, 0.8712, 0.9396], ["O", "18h", 0.131, 0.869, 0.1933]], "relaxed_in": "r²SCAN", "starting_structure": "a guess, made by putting other elements into another crystal's structure, and relaxing or resizing it with learned potentials"}, "ground_state": {"method": "r²SCAN", "program": "dft", "energy_above_hull_meV_per_atom": 2, "magnetic_order": "antiferromagnetic"}, "notes_on_the_results": {"notes": ["Every transition is moved up by 1.90 eV, which makes the least direct gap 2.63 eV, as in HSE06. The band gap in HSE06 is 2.51 eV, and without phonons nothing is absorbed between the two.", "The transition across r²SCAN's least direct gap is forbidden or nearly so: its Kane energy 2|p|²/m is under 0.01 eV. No transition at that point up to 3.0 eV higher has a mean Kane energy of 1 eV.", "The polarisations' onsets lie close together: their spread, from where one reaches 1 per μm to where all do, is 0.02 eV.", "Up to 10 eV, the mean ε₂, smoothed by 0.1 eV, has 6 peaks, of which the lowest in energy and the most prominent are 0.37 at 2.8 eV, 1.6 at 3.4 eV, 3.1 at 7.0 eV and 5.5 at 9.6 eV.", "The mean index rises by 0.1021 from 656 to 486 nm, for an Abbe number of 11.3, which doesn't count, since the crystal absorbs at or near those wavelengths.", "Sunlight (AM1.5G) offers 6.0 mA/cm² above the band gap of 2.51 eV, of which a film 500 nm thick on a mirror, with no reflection at its front, absorbs 3.7 by direct transitions. With only the radiative loss of a perfect absorber with that gap, a film's efficiency would be 7.5%. That is as uncertain as the absorption near the edge.", "The shift exceeds the gap that it corrects, so the strength of the absorption near the edge is uncertain. Where that absorption is strong, the index is uncertain too, even at long wavelengths. In a magnet one shift for all transitions is crude, and those within an ion's own shell, which colour many such crystals, are missing. If p, d or f levels of Tl and Te form a band edge, spin–orbit coupling mixes them, which can brighten a weak or forbidden transition, though not one that parity forbids.", "The remaining notes are on the crystal's structure and ground state.", "The ground state's band edges weren't searched for again with spin–orbit coupling, so its gap with that may be too wide.", "Without a U, the gap in r²SCAN of a compound with moments on an open d shell can be several times too narrow."]}, "run_times": {"this_property": ["HSE06 single point with band energies (36 atoms, 16 k-points, bands at 2 k-points, spin-polarised): 50 s on 32 vCPUs (Intel Xeon).", "r²SCAN single point with independent-particle optics (36 atoms, 98 k-points, 278 bands, k·p interpolation between the k-points, spin-polarised): 93 s on 16 vCPUs (Intel Xeon).", "r²SCAN single point with independent-particle optics (36 atoms, 98 k-points, 1 k-point for the optics, 56 empty bands, spin-polarised): 33 s on 16 vCPUs (Intel Xeon).", "Together these used 60 vCPU-minutes."]}}